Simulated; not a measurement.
{"material": "amorphous GaScO₃ on GaN", "family": "amorphous insulators on GaN and silicon carbide", "design": {"channel": "GaN", "host": "Ga", "guest": "Sc", "share": 0.5, "nitrogen": 0}, "what": "one periodic stack of amorphous GaScO₃ and GaN(0001), with two interfaces", "formula": "Ga144Sc24H18N120O81", "method": "Quenched from the melt with the learned potential PET-MAD, and partly relaxed in r²SCAN with the channel's inner planes held. The barriers use this stack's line-up, HSE06 edges for the channel, and dielectric-dependent PBE0 edges for the vibrating glass. The channel is two mirrored halves, whose backs are capped with hydrogen and face each other across a gap.", "check_against_measurements": {"summary": "Barriers for holes were compared with 18 photoemission values from three groups, mostly of simple oxides on GaN. A change of insulator within one group's values was 0.63 eV off, against 1.03 eV for predicting no change, but among the metal oxides alone it was hardly better than predicting no change. Barriers for electrons failed the same check (1.6 eV off, no better than no change), and oxynitrides, the interface's own dipole and the other properties are unchecked.", "properties": {"barrier for holes": {"bar": "missed, with an error in a change of 0.63 eV, where 0.5 was allowed and predicting no change gives 1.03", "least_change_taken_as_resolved": "0.65 eV"}}, "failed": {"barrier for electrons": "an error in a change of 1.63 eV, against a bar of 0.50 and 1.60 for predicting no change"}}, "known_limit": "Against 12 measured cases on GaN and SiC, ten of this method's conduction edges were within about 0.8 eV, as often high as low. MgO's was about 3 eV too low, and that of an oxide of Al and Ti 1.5 eV too high. So a change in the barrier for electrons between insulators was no better than predicting none.", "caveats": ["By our own rule, a cell is partly crystallised if its cations' strongest Bragg peak is over half a perfect crystal's. Glassy ones have 0.15 to 0.4 of it, and some lie between.", "The hybrid's gaps of these glasses can miss those of real films by about 2 eV either way. Silica's is 9.9 eV against a measured 8.9 (Afanas'ev and Stesmans, 2000), and MgO's barriers on GaN are 2.3 eV for holes and 0.1 for electrons, against a measured 1.2 and 2.8 (Supardan and colleagues, 2019)."], "against_photoemission": "This very pair wasn't compared. In the check's Ga₂O₃ on GaN, the insulator's conduction edge over the channel's valence edge is 0.38 eV below one group's measured value, and the barrier for holes is within 0.1 eV of one group's measured value. This design may miss by another amount.", "quench_ps": 13.8, "partly_crystallised": false, "strongest_bragg_peak_of_the_cations": 0.399, "barriers_ev": {"electrons": 1.13, "holes": 1.146}, "r2scan_gap_at_one_k_point_ev": 2.271, "largest_force_left_ev_angstrom": 0.084, "structure_from_learned_potential": {"lattice_angstrom": [[9.567, 5.524, 0.0], [-9.567, 5.524, 0.0], [0.0, 0.0, 46.159]], "sites_fractional": [["Ga", 0.0007, 0.4977, 0.6074], ["Ga", 0.1687, 0.833, 0.6084], ["Ga", 0.0022, 0.9978, 0.6065], ["Ga", 0.1667, 0.327, 0.6061], ["Ga", 0.3296, 0.6586, 0.6089], ["Ga", 0.3371, 0.1654, 0.6069], ["Ga", 0.5021, 0.4997, 0.6082], ["Ga", 0.6684, 0.8311, 0.6078], ["Ga", 0.5029, 0.0012, 0.6076], ["Ga", 0.6668, 0.3322, 0.6091], ["Ga", 0.8369, 0.6644, 0.6103], ["Ga", 0.8326, 0.1676, 0.6056], ["N", 0.1678, 0.6657, 0.5945], ["N", 0.3352, 0.9982, 0.5934], ["N", 0.1685, 0.1623, 0.5932], ["N", 0.3337, 0.4957, 0.5936], ["N", 0.4984, 0.8293, 0.5954], ["N", 0.5024, 0.3336, 0.5941], ["N", 0.6712, 0.6658, 0.5946], ["N", 0.8348, 0.999, 0.5938], ["N", 0.6665, 0.1678, 0.5931], ["N", 0.8334, 0.4975, 0.5945], ["N", 0.0007, 0.8308, 0.5942], ["N", 0.0015, 0.3315, 0.5931], ["Ga", 0.1671, 0.6669, 0.552], ["Ga", 0.3333, 0.9994, 0.5515], ["Ga", 0.167, 0.166, 0.5511], ["Ga", 0.3339, 0.4998, 0.5516], ["Ga", 0.4995, 0.8326, 0.5523], ["Ga", 0.5008, 0.3338, 0.5518], ["Ga", 0.6678, 0.6664, 0.5521], ["Ga", 0.8335, 0.9996, 0.5514], ["Ga", 0.6663, 0.1673, 0.5513], ["Ga", 0.833, 0.4997, 0.5522], ["Ga", 0.9999, 0.8323, 0.5519], ["Ga", 0.0002, 0.3334, 0.5511], ["N", 0.0, 0.5, 0.5377], ["N", 0.1667, 0.8333, 0.5377], ["N", 0.0, 0.0, 0.5377], ["N", 0.1667, 0.3333, 0.5377], ["N", 0.3333, 0.6667, 0.5377], ["N", 0.3333, 0.1667, 0.5377], ["N", 0.5, 0.5, 0.5377], ["N", 0.6667, 0.8333, 0.5377], ["N", 0.5, 0.0, 0.5377], ["N", 0.6667, 0.3333, 0.5377], ["N", 0.8333, 0.6667, 0.5377], ["N", 0.8333, 0.1667, 0.5377], ["Ga", 0.0, 0.5, 0.4953], ["Ga", 0.1667, 0.8333, 0.4953], ["Ga", 0.0, 0.0, 0.4953], ["Ga", 0.1667, 0.3333, 0.4953], ["Ga", 0.3333, 0.6667, 0.4953], ["Ga", 0.3333, 0.1667, 0.4953], ["Ga", 0.5, 0.5, 0.4953], ["Ga", 0.6667, 0.8333, 0.4953], ["Ga", 0.5, 0.0, 0.4953], ["Ga", 0.6667, 0.3333, 0.4953], ["Ga", 0.8333, 0.6667, 0.4953], ["Ga", 0.8333, 0.1667, 0.4953], ["N", 0.1667, 0.6667, 0.4814], ["N", 0.3333, 1.0, 0.4814], ["N", 0.1667, 0.1667, 0.4814], ["N", 0.3333, 0.5, 0.4814], ["N", 0.5, 0.8333, 0.4814], ["N", 0.5, 0.3333, 0.4814], ["N", 0.6667, 0.6667, 0.4814], ["N", 0.8333, 1.0, 0.4814], ["N", 0.6667, 0.1667, 0.4814], ["N", 0.8333, 0.5, 0.4814], ["N", 0.0, 0.8333, 0.4814], ["N", 1.0, 0.3333, 0.4814], ["Ga", 0.1667, 0.6667, 0.439], ["Ga", 0.3333, 1.0, 0.439], ["Ga", 0.1667, 0.1667, 0.439], ["Ga", 0.3333, 0.5, 0.439], ["Ga", 0.5, 0.8333, 0.439], ["Ga", 0.5, 0.3333, 0.439], ["Ga", 0.6667, 0.6667, 0.439], ["Ga", 0.8333, 1.0, 0.439], ["Ga", 0.6667, 0.1667, 0.439], ["Ga", 0.8333, 0.5, 0.439], ["Ga", 0.0, 0.8333, 0.439], ["Ga", 1.0, 0.3333, 0.439], ["N", 0.0, 0.5, 0.4252], ["N", 0.1667, 0.8333, 0.4252], ["N", 0.0, 0.0, 0.4252], ["N", 0.1667, 0.3333, 0.4252], ["N", 0.3333, 0.6667, 0.4252], ["N", 0.3333, 0.1667, 0.4252], ["N", 0.5, 0.5, 0.4252], ["N", 0.6667, 0.8333, 0.4252], ["N", 0.5, 0.0, 0.4252], ["N", 0.6667, 0.3333, 0.4252], ["N", 0.8333, 0.6667, 0.4252], ["N", 0.8333, 0.1667, 0.4252], ["Ga", 0.0, 0.5, 0.3828], ["Ga", 0.1667, 0.8333, 0.3828], ["Ga", 0.0, 0.0, 0.3828], ["Ga", 0.1667, 0.3333, 0.3828], ["Ga", 0.3333, 0.6667, 0.3828], ["Ga", 0.3333, 0.1667, 0.3828], ["Ga", 0.5, 0.5, 0.3828], ["Ga", 0.6667, 0.8333, 0.3828], ["Ga", 0.5, 0.0, 0.3828], ["Ga", 0.6667, 0.3333, 0.3828], ["Ga", 0.8333, 0.6667, 0.3828], ["Ga", 0.8333, 0.1667, 0.3828], ["N", 0.1667, 0.6667, 0.3689], ["N", 0.3333, 1.0, 0.3689], ["N", 0.1667, 0.1667, 0.3689], ["N", 0.3333, 0.5, 0.3689], ["N", 0.5, 0.8333, 0.3689], ["N", 0.5, 0.3333, 0.3689], ["N", 0.6667, 0.6667, 0.3689], ["N", 0.8333, 1.0, 0.3689], ["N", 0.6667, 0.1667, 0.3689], ["N", 0.8333, 0.5, 0.3689], ["N", 0.0, 0.8333, 0.3689], ["N", 1.0, 0.3333, 0.3689], ["H", 0.3333, 1.0, 0.3468], ["H", 0.1667, 0.1667, 0.3468], ["H", 0.3333, 0.5, 0.3468], ["H", 0.5, 0.8333, 0.3468], ["H", 0.6667, 0.6667, 0.3468], ["H", 0.6667, 0.1667, 0.3468], ["H", 0.8333, 0.5, 0.3468], ["H", 0.0, 0.8333, 0.3468], ["H", 1.0, 0.3333, 0.3468], ["Ga", 0.9946, 0.5022, 0.0006], ["Ga", 0.1621, 0.8388, 0.0023], ["Ga", 0.9932, 0.0022, 0.0001], ["Ga", 0.1611, 0.3331, 0.0], ["Ga", 0.3288, 0.6663, 0.002], ["Ga", 0.3306, 0.1698, 0.9995], ["Ga", 0.494, 0.5016, 0.9999], ["Ga", 0.6587, 0.8331, 0.0013], ["Ga", 0.4948, 0.0023, 0.0003], ["Ga", 0.6599, 0.3314, 0.0001], ["Ga", 0.827, 0.6672, 0.0002], ["Ga", 0.8252, 0.1662, 0.9991], ["N", 0.1614, 0.6688, 0.0143], ["N", 0.3302, 0.0047, 0.0144], ["N", 0.1628, 0.166, 0.0138], ["N", 0.3264, 0.4985, 0.0148], ["N", 0.4936, 0.8351, 0.0147], ["N", 0.4958, 0.3351, 0.0136], ["N", 0.661, 0.6666, 0.0142], ["N", 0.8273, 0.0011, 0.014], ["N", 0.6629, 0.1686, 0.0144], ["N", 0.8267, 0.4996, 0.0136], ["N", 0.9925, 0.8344, 0.0141], ["N", 0.9938, 0.3341, 0.013], ["Ga", 0.1661, 0.6668, 0.0566], ["Ga", 0.3337, 0.0012, 0.0565], ["Ga", 0.1665, 0.1664, 0.056], ["Ga", 0.3326, 0.4994, 0.0566], ["Ga", 0.4995, 0.834, 0.0566], ["Ga", 0.4995, 0.3336, 0.056], ["Ga", 0.6658, 0.6663, 0.0563], ["Ga", 0.8329, 0.0005, 0.0562], ["Ga", 0.6667, 0.167, 0.0563], ["Ga", 0.8323, 0.4999, 0.0561], ["Ga", 0.9987, 0.8335, 0.0564], ["Ga", 0.9992, 0.3331, 0.0558], ["N", 0.0, 0.5, 0.0701], ["N", 0.1667, 0.8333, 0.0701], ["N", 0.0, 0.0, 0.0701], ["N", 0.1667, 0.3333, 0.0701], ["N", 0.3333, 0.6667, 0.0701], ["N", 0.3333, 0.1667, 0.0701], ["N", 0.5, 0.5, 0.0701], ["N", 0.6667, 0.8333, 0.0701], ["N", 0.5, 0.0, 0.0701], ["N", 0.6667, 0.3333, 0.0701], ["N", 0.8333, 0.6667, 0.0701], ["N", 0.8333, 0.1667, 0.0701], ["Ga", 0.0, 0.5, 0.1125], ["Ga", 0.1667, 0.8333, 0.1125], ["Ga", 0.0, 0.0, 0.1125], ["Ga", 0.1667, 0.3333, 0.1125], ["Ga", 0.3333, 0.6667, 0.1125], ["Ga", 0.3333, 0.1667, 0.1125], ["Ga", 0.5, 0.5, 0.1125], ["Ga", 0.6667, 0.8333, 0.1125], ["Ga", 0.5, 0.0, 0.1125], ["Ga", 0.6667, 0.3333, 0.1125], ["Ga", 0.8333, 0.6667, 0.1125], ["Ga", 0.8333, 0.1667, 0.1125], ["N", 0.1667, 0.6667, 0.1264], ["N", 0.3333, 1.0, 0.1264], ["N", 0.1667, 0.1667, 0.1264], ["N", 0.3333, 0.5, 0.1264], ["N", 0.5, 0.8333, 0.1264], ["N", 0.5, 0.3333, 0.1264], ["N", 0.6667, 0.6667, 0.1264], ["N", 0.8333, 1.0, 0.1264], ["N", 0.6667, 0.1667, 0.1264], ["N", 0.8333, 0.5, 0.1264], ["N", 0.0, 0.8333, 0.1264], ["N", 1.0, 0.3333, 0.1264], ["Ga", 0.1667, 0.6667, 0.1688], ["Ga", 0.3333, 1.0, 0.1688], ["Ga", 0.1667, 0.1667, 0.1688], ["Ga", 0.3333, 0.5, 0.1688], ["Ga", 0.5, 0.8333, 0.1688], ["Ga", 0.5, 0.3333, 0.1688], ["Ga", 0.6667, 0.6667, 0.1688], ["Ga", 0.8333, 1.0, 0.1688], ["Ga", 0.6667, 0.1667, 0.1688], ["Ga", 0.8333, 0.5, 0.1688], ["Ga", 0.0, 0.8333, 0.1688], ["Ga", 1.0, 0.3333, 0.1688], ["N", 0.0, 0.5, 0.1827], ["N", 0.1667, 0.8333, 0.1827], ["N", 0.0, 0.0, 0.1827], ["N", 0.1667, 0.3333, 0.1827], ["N", 0.3333, 0.6667, 0.1827], ["N", 0.3333, 0.1667, 0.1827], ["N", 0.5, 0.5, 0.1827], ["N", 0.6667, 0.8333, 0.1827], ["N", 0.5, 0.0, 0.1827], ["N", 0.6667, 0.3333, 0.1827], ["N", 0.8333, 0.6667, 0.1827], ["N", 0.8333, 0.1667, 0.1827], ["Ga", 0.0, 0.5, 0.2251], ["Ga", 0.1667, 0.8333, 0.2251], ["Ga", 0.0, 0.0, 0.2251], ["Ga", 0.1667, 0.3333, 0.2251], ["Ga", 0.3333, 0.6667, 0.2251], ["Ga", 0.3333, 0.1667, 0.2251], ["Ga", 0.5, 0.5, 0.2251], ["Ga", 0.6667, 0.8333, 0.2251], ["Ga", 0.5, 0.0, 0.2251], ["Ga", 0.6667, 0.3333, 0.2251], ["Ga", 0.8333, 0.6667, 0.2251], ["Ga", 0.8333, 0.1667, 0.2251], ["N", 0.1667, 0.6667, 0.2389], ["N", 0.3333, 1.0, 0.2389], ["N", 0.1667, 0.1667, 0.2389], ["N", 0.3333, 0.5, 0.2389], ["N", 0.5, 0.8333, 0.2389], ["N", 0.5, 0.3333, 0.2389], ["N", 0.6667, 0.6667, 0.2389], ["N", 0.8333, 1.0, 0.2389], ["N", 0.6667, 0.1667, 0.2389], ["N", 0.8333, 0.5, 0.2389], ["N", 0.0, 0.8333, 0.2389], ["N", 1.0, 0.3333, 0.2389], ["H", 0.3333, 1.0, 0.261], ["H", 0.1667, 0.1667, 0.261], ["H", 0.3333, 0.5, 0.261], ["H", 0.5, 0.8333, 0.261], ["H", 0.6667, 0.6667, 0.261], ["H", 0.6667, 0.1667, 0.261], ["H", 0.8333, 0.5, 0.261], ["H", 0.0, 0.8333, 0.261], ["H", 1.0, 0.3333, 0.261], ["O", 0.481, 0.1954, 0.7019], ["O", 0.7073, 0.4858, 0.7002], ["Ga", 0.1793, 0.1631, 0.6655], ["O", 0.519, 0.6654, 0.8597], ["Ga", 0.0227, 0.1392, 0.8281], ["Ga", 0.7376, 0.4066, 0.8702], ["O", 0.6873, 0.8194, 0.8016], ["O", 0.5224, 0.0002, 0.8034], ["O", 0.0172, 0.2621, 0.855], ["O", 0.8048, 0.1425, 0.6454], ["Ga", 0.8046, 0.9182, 0.7184], ["Sc", 0.1455, 0.9907, 0.9363], ["O", 0.8429, 0.9944, 0.7546], ["Ga", 0.3149, 0.3428, 0.94], ["Sc", 0.8598, 0.4902, 0.6749], ["O", 0.6558, 0.5074, 0.8604], ["Ga", 0.1965, 0.6872, 0.7139], ["Sc", 0.6459, 0.8451, 0.8843], ["O", 0.5222, 0.5267, 0.8056], ["Ga", 0.8152, 0.5032, 0.9445], ["Sc", 0.0408, 0.5504, 0.8905], ["Sc", 0.0134, 0.8109, 0.6762], ["Sc", 0.502, 0.6638, 0.6719], ["O", 0.8665, 0.7026, 0.81], ["O", 0.6364, 0.6911, 0.9123], ["Sc", 0.6996, 0.0261, 0.7809], ["O", 0.2097, 0.5685, 0.8671], ["O", 0.6802, 0.837, 0.6482], ["O", 0.4689, 0.8869, 0.8607], ["Ga", 0.5284, 0.068, 0.8394], ["Ga", 0.8348, 0.0052, 0.6601], ["O", 0.9832, 0.9966, 0.9597], ["O", 0.5671, 0.0999, 0.9105], ["Sc", 0.6838, 0.6636, 0.8315], ["O", 0.3028, 0.2883, 0.6935], ["O", 0.1669, 0.8474, 0.9622], ["O", 0.0348, 0.3236, 0.7577], ["Ga", 0.4704, 0.6642, 0.9393], ["Sc", 0.3831, 0.909, 0.8999], ["O", 0.9166, 0.4957, 0.8537], ["O", 0.1808, 0.8548, 0.6479], ["Ga", 0.5076, 0.1956, 0.9359], ["O", 0.1498, 0.3076, 0.9606], ["Ga", 0.6735, 0.1675, 0.6679], ["O", 0.814, 0.6598, 0.9597], ["O", 0.1691, 0.0101, 0.6923], ["O", 0.5039, 0.5315, 0.7043], ["O", 0.1057, 0.0439, 0.8525], ["O", 0.2002, 0.689, 0.7547], ["O", 0.0299, 0.3739, 0.9093], ["O", 0.7248, 0.1791, 0.7522], ["O", 0.3476, 0.6531, 0.7054], ["O", 0.786, 0.9936, 0.9147], ["O", 0.3355, 0.1687, 0.647], ["Sc", 0.5156, 0.3745, 0.6779], ["Sc", 0.3077, 0.1793, 0.8802], ["Ga", 0.6949, 0.627, 0.7172], ["O", 0.001, 0.0069, 0.6482], ["Sc", 0.1649, 0.5191, 0.7775], ["O", 0.6607, 0.3413, 0.9591], ["Sc", 0.2955, 0.1326, 0.724], ["O", 0.9772, 0.8676, 0.911], ["Ga", 0.0898, 0.1999, 0.772], ["O", 0.6693, 0.3293, 0.6498], ["O", 0.8146, 0.1545, 0.9591], ["O", 0.5154, 0.5131, 0.6478], ["O", 0.5095, 0.8533, 0.757], ["O", 0.0055, 0.477, 0.6469], ["Ga", 0.1475, 0.4579, 0.6631], ["O", 0.1889, 0.7258, 0.9104], ["O", 0.2876, 0.0238, 0.9064], ["Sc", 0.351, 0.8879, 0.7742], ["O", 0.8624, 0.7956, 0.7062], ["O", 0.0123, 0.5065, 0.8047], ["O", 0.6402, 0.8225, 0.9616], ["O", 0.6892, 0.2384, 0.8493], ["Ga", 0.1707, 0.6894, 0.9488], ["O", 0.4623, 0.5024, 0.9608], ["Sc", 0.5205, 0.6664, 0.7748], ["O", 0.2227, 0.2301, 0.7461], ["Sc", 0.8088, 0.8272, 0.9373], ["O", 0.1101, 0.4087, 0.7016], ["O", 0.3165, 0.6153, 0.6485], ["O", 0.3385, 0.3686, 0.8588], ["Sc", 0.1805, 0.3824, 0.8832], ["O", 0.8089, 0.3031, 0.6942], ["O", 0.7995, 0.8371, 0.8603], ["Ga", 0.3465, 0.4385, 0.8201], ["O", 0.5097, 0.0293, 0.6472], ["O", 0.6256, 0.8079, 0.7046], ["O", 0.4716, 0.314, 0.9078], ["O", 0.1856, 0.833, 0.8046], ["O", 0.1734, 0.3069, 0.8067], ["O", 0.0652, 0.7832, 0.8556], ["Sc", 0.9028, 0.3228, 0.83], ["O", 0.9933, 0.5381, 0.9603], ["Ga", 0.9995, 0.6546, 0.8212], ["Sc", 0.343, 0.9966, 0.6709], ["Sc", 0.9794, 0.1959, 0.9326], ["O", 0.0325, 0.6543, 0.6968], ["O", 0.3511, 0.4962, 0.9134], ["O", 0.8536, 0.1401, 0.8106], ["Sc", 0.9065, 0.2464, 0.7215], ["O", 0.6958, 0.6858, 0.7545], ["O", 0.3366, 0.5189, 0.7598], ["O", 0.1494, 0.3029, 0.6463], ["O", 0.8727, 0.6608, 0.6492], ["Ga", 0.4879, 0.8508, 0.7156], ["O", 0.8296, 0.4809, 0.9061], ["O", 0.3335, 0.6135, 0.8115], ["Sc", 0.2932, 0.4343, 0.7207], ["O", 0.8963, 0.0802, 0.6968], ["O", 0.5083, 0.0322, 0.9612], ["O", 0.4968, 0.8279, 0.9173], ["Ga", 0.9697, 0.869, 0.8717], ["O", 0.3294, 0.8755, 0.706], ["O", 0.401, 0.063, 0.7524], ["O", 0.3388, 0.1829, 0.9579], ["O", 0.3149, 0.6632, 0.9619], ["O", 0.173, 0.205, 0.9104], ["O", 0.6048, 0.0396, 0.7016], ["Ga", 0.1923, 0.9471, 0.8335], ["Sc", 0.8526, 0.8419, 0.781], ["Ga", 0.6439, 0.013, 0.9377], ["O", 0.3673, 0.0768, 0.8482], ["Ga", 0.5713, 0.1418, 0.73], ["O", 0.0287, 0.0367, 0.7954], ["Sc", 0.5158, 0.5091, 0.8883], ["Ga", 0.3713, 0.6926, 0.8479]]}, "structure_after_r2scan": {"lattice_angstrom": [[9.567, 5.524, 0.0], [-9.567, 5.524, 0.0], [0.0, 0.0, 46.159]], "sites_fractional": [["Ga", 0.0026, 0.4959, 0.6075], ["Ga", 0.1707, 0.832, 0.6083], ["Ga", 0.0041, 0.9965, 0.6065], ["Ga", 0.1685, 0.3255, 0.6061], ["Ga", 0.3315, 0.6571, 0.6088], ["Ga", 0.3388, 0.164, 0.6069], ["Ga", 0.5036, 0.4981, 0.6081], ["Ga", 0.6701, 0.8295, 0.6077], ["Ga", 0.5048, 0.0002, 0.6075], ["Ga", 0.6689, 0.3308, 0.609], ["Ga", 0.8392, 0.663, 0.6102], ["Ga", 0.8343, 0.1656, 0.6056], ["N", 0.1694, 0.6644, 0.5945], ["N", 0.3371, 0.9972, 0.5934], ["N", 0.1702, 0.161, 0.5931], ["N", 0.3353, 0.4943, 0.5935], ["N", 0.5001, 0.8281, 0.5954], ["N", 0.5044, 0.3323, 0.5942], ["N", 0.6729, 0.6644, 0.5945], ["N", 0.8365, 0.9975, 0.5937], ["N", 0.6687, 0.1667, 0.5931], ["N", 0.8355, 0.4961, 0.5945], ["N", 0.0026, 0.8299, 0.5942], ["N", 0.003, 0.3297, 0.5931], ["Ga", 0.1673, 0.6667, 0.5521], ["Ga", 0.3336, 0.9995, 0.5516], ["Ga", 0.1672, 0.166, 0.5512], ["Ga", 0.334, 0.4996, 0.5516], ["Ga", 0.4996, 0.8325, 0.5523], ["Ga", 0.501, 0.3336, 0.5519], ["Ga", 0.6681, 0.6662, 0.5522], ["Ga", 0.8336, 0.9995, 0.5514], ["Ga", 0.6664, 0.1673, 0.5513], ["Ga", 0.8332, 0.4996, 0.5523], ["Ga", 0.9999, 0.8322, 0.552], ["Ga", 0.0004, 0.3333, 0.5512], ["N", 0.0, 0.5, 0.5377], ["N", 0.1667, 0.8333, 0.5377], ["N", 0.0, 0.0, 0.5377], ["N", 0.1667, 0.3333, 0.5377], ["N", 0.3333, 0.6667, 0.5377], ["N", 0.3333, 0.1667, 0.5377], ["N", 0.5, 0.5, 0.5377], ["N", 0.6667, 0.8333, 0.5377], ["N", 0.5, 0.0, 0.5377], ["N", 0.6667, 0.3333, 0.5377], ["N", 0.8333, 0.6667, 0.5377], ["N", 0.8333, 0.1667, 0.5377], ["Ga", 0.0, 0.5, 0.4953], ["Ga", 0.1667, 0.8333, 0.4953], ["Ga", 0.0, 0.0, 0.4953], ["Ga", 0.1667, 0.3333, 0.4953], ["Ga", 0.3333, 0.6667, 0.4953], ["Ga", 0.3333, 0.1667, 0.4953], ["Ga", 0.5, 0.5, 0.4953], ["Ga", 0.6667, 0.8333, 0.4953], ["Ga", 0.5, 0.0, 0.4953], ["Ga", 0.6667, 0.3333, 0.4953], ["Ga", 0.8333, 0.6667, 0.4953], ["Ga", 0.8333, 0.1667, 0.4953], ["N", 0.1667, 0.6667, 0.4814], ["N", 0.3333, 1.0, 0.4814], ["N", 0.1667, 0.1667, 0.4814], ["N", 0.3333, 0.5, 0.4814], ["N", 0.5, 0.8333, 0.4814], ["N", 0.5, 0.3333, 0.4814], ["N", 0.6667, 0.6667, 0.4814], ["N", 0.8333, 1.0, 0.4814], ["N", 0.6667, 0.1667, 0.4814], ["N", 0.8333, 0.5, 0.4814], ["N", 0.0, 0.8333, 0.4814], ["N", 1.0, 0.3333, 0.4814], ["Ga", 0.1667, 0.6667, 0.439], ["Ga", 0.3333, 1.0, 0.439], ["Ga", 0.1667, 0.1667, 0.439], ["Ga", 0.3333, 0.5, 0.439], ["Ga", 0.5, 0.8333, 0.439], ["Ga", 0.5, 0.3333, 0.439], ["Ga", 0.6667, 0.6667, 0.439], ["Ga", 0.8333, 1.0, 0.439], ["Ga", 0.6667, 0.1667, 0.439], ["Ga", 0.8333, 0.5, 0.439], ["Ga", 0.0, 0.8333, 0.439], ["Ga", 1.0, 0.3333, 0.439], ["N", 0.0, 0.5, 0.4252], ["N", 0.1667, 0.8333, 0.4252], ["N", 0.0, 0.0, 0.4252], ["N", 0.1667, 0.3333, 0.4252], ["N", 0.3333, 0.6667, 0.4252], ["N", 0.3333, 0.1667, 0.4252], ["N", 0.5, 0.5, 0.4252], ["N", 0.6667, 0.8333, 0.4252], ["N", 0.5, 0.0, 0.4252], ["N", 0.6667, 0.3333, 0.4252], ["N", 0.8333, 0.6667, 0.4252], ["N", 0.8333, 0.1667, 0.4252], ["Ga", 0.0, 0.5, 0.3828], ["Ga", 0.1667, 0.8333, 0.3828], ["Ga", 0.0, 0.0, 0.3828], ["Ga", 0.1667, 0.3333, 0.3828], ["Ga", 0.3333, 0.6667, 0.3828], ["Ga", 0.3333, 0.1667, 0.3828], ["Ga", 0.5, 0.5, 0.3828], ["Ga", 0.6667, 0.8333, 0.3828], ["Ga", 0.5, 0.0, 0.3828], ["Ga", 0.6667, 0.3333, 0.3828], ["Ga", 0.8333, 0.6667, 0.3828], ["Ga", 0.8333, 0.1667, 0.3828], ["N", 0.1667, 0.6667, 0.3689], ["N", 0.3333, 1.0, 0.3689], ["N", 0.1667, 0.1667, 0.3689], ["N", 0.3333, 0.5, 0.3689], ["N", 0.5, 0.8333, 0.3689], ["N", 0.5, 0.3333, 0.3689], ["N", 0.6667, 0.6667, 0.3689], ["N", 0.8333, 1.0, 0.3689], ["N", 0.6667, 0.1667, 0.3689], ["N", 0.8333, 0.5, 0.3689], ["N", 0.0, 0.8333, 0.3689], ["N", 1.0, 0.3333, 0.3689], ["H", 0.3333, 1.0, 0.3468], ["H", 0.1667, 0.1667, 0.3468], ["H", 0.3333, 0.5, 0.3468], ["H", 0.5, 0.8333, 0.3468], ["H", 0.6667, 0.6667, 0.3468], ["H", 0.6667, 0.1667, 0.3468], ["H", 0.8333, 0.5, 0.3468], ["H", 0.0, 0.8333, 0.3468], ["H", 1.0, 0.3333, 0.3468], ["Ga", 0.9976, 0.5047, 0.0004], ["Ga", 0.1648, 0.8413, 0.0022], ["Ga", 0.9962, 0.0046, 0.9999], ["Ga", 0.1643, 0.3355, 0.9997], ["Ga", 0.332, 0.6687, 0.0018], ["Ga", 0.3334, 0.1723, 0.9993], ["Ga", 0.4969, 0.5042, 0.9998], ["Ga", 0.6619, 0.8358, 0.0011], ["Ga", 0.4978, 0.0046, 0.9999], ["Ga", 0.6628, 0.3339, 0.9998], ["Ga", 0.8296, 0.6696, 1.0], ["Ga", 0.8281, 0.1687, 0.9989], ["N", 0.1644, 0.6712, 0.0141], ["N", 0.3331, 0.0071, 0.0142], ["N", 0.1656, 0.1686, 0.0137], ["N", 0.3291, 0.5009, 0.0146], ["N", 0.4966, 0.8376, 0.0145], ["N", 0.4986, 0.3377, 0.0134], ["N", 0.6637, 0.6688, 0.0141], ["N", 0.8302, 0.0037, 0.0139], ["N", 0.6656, 0.1709, 0.0142], ["N", 0.8296, 0.502, 0.0135], ["N", 0.995, 0.8364, 0.0141], ["N", 0.9969, 0.3365, 0.0128], ["Ga", 0.1664, 0.667, 0.0565], ["Ga", 0.3341, 0.0016, 0.0563], ["Ga", 0.1668, 0.1667, 0.056], ["Ga", 0.3327, 0.4996, 0.0564], ["Ga", 0.4998, 0.8343, 0.0565], ["Ga", 0.4997, 0.3338, 0.0559], ["Ga", 0.6661, 0.6666, 0.0562], ["Ga", 0.8331, 0.0007, 0.0561], ["Ga", 0.6669, 0.1673, 0.0561], ["Ga", 0.8325, 0.5, 0.056], ["Ga", 0.9988, 0.8337, 0.0563], ["Ga", 0.9995, 0.3333, 0.0557], ["N", 0.0, 0.5, 0.0701], ["N", 0.1667, 0.8333, 0.0701], ["N", 0.0, 0.0, 0.0701], ["N", 0.1667, 0.3333, 0.0701], ["N", 0.3333, 0.6667, 0.0701], ["N", 0.3333, 0.1667, 0.0701], ["N", 0.5, 0.5, 0.0701], ["N", 0.6667, 0.8333, 0.0701], ["N", 0.5, 0.0, 0.0701], ["N", 0.6667, 0.3333, 0.0701], ["N", 0.8333, 0.6667, 0.0701], ["N", 0.8333, 0.1667, 0.0701], ["Ga", 0.0, 0.5, 0.1125], ["Ga", 0.1667, 0.8333, 0.1125], ["Ga", 0.0, 0.0, 0.1125], ["Ga", 0.1667, 0.3333, 0.1125], ["Ga", 0.3333, 0.6667, 0.1125], ["Ga", 0.3333, 0.1667, 0.1125], ["Ga", 0.5, 0.5, 0.1125], ["Ga", 0.6667, 0.8333, 0.1125], ["Ga", 0.5, 0.0, 0.1125], ["Ga", 0.6667, 0.3333, 0.1125], ["Ga", 0.8333, 0.6667, 0.1125], ["Ga", 0.8333, 0.1667, 0.1125], ["N", 0.1667, 0.6667, 0.1264], ["N", 0.3333, 1.0, 0.1264], ["N", 0.1667, 0.1667, 0.1264], ["N", 0.3333, 0.5, 0.1264], ["N", 0.5, 0.8333, 0.1264], ["N", 0.5, 0.3333, 0.1264], ["N", 0.6667, 0.6667, 0.1264], ["N", 0.8333, 1.0, 0.1264], ["N", 0.6667, 0.1667, 0.1264], ["N", 0.8333, 0.5, 0.1264], ["N", 0.0, 0.8333, 0.1264], ["N", 1.0, 0.3333, 0.1264], ["Ga", 0.1667, 0.6667, 0.1688], ["Ga", 0.3333, 1.0, 0.1688], ["Ga", 0.1667, 0.1667, 0.1688], ["Ga", 0.3333, 0.5, 0.1688], ["Ga", 0.5, 0.8333, 0.1688], ["Ga", 0.5, 0.3333, 0.1688], ["Ga", 0.6667, 0.6667, 0.1688], ["Ga", 0.8333, 1.0, 0.1688], ["Ga", 0.6667, 0.1667, 0.1688], ["Ga", 0.8333, 0.5, 0.1688], ["Ga", 0.0, 0.8333, 0.1688], ["Ga", 1.0, 0.3333, 0.1688], ["N", 0.0, 0.5, 0.1827], ["N", 0.1667, 0.8333, 0.1827], ["N", 0.0, 0.0, 0.1827], ["N", 0.1667, 0.3333, 0.1827], ["N", 0.3333, 0.6667, 0.1827], ["N", 0.3333, 0.1667, 0.1827], ["N", 0.5, 0.5, 0.1827], ["N", 0.6667, 0.8333, 0.1827], ["N", 0.5, 0.0, 0.1827], ["N", 0.6667, 0.3333, 0.1827], ["N", 0.8333, 0.6667, 0.1827], ["N", 0.8333, 0.1667, 0.1827], ["Ga", 0.0, 0.5, 0.2251], ["Ga", 0.1667, 0.8333, 0.2251], ["Ga", 0.0, 0.0, 0.2251], ["Ga", 0.1667, 0.3333, 0.2251], ["Ga", 0.3333, 0.6667, 0.2251], ["Ga", 0.3333, 0.1667, 0.2251], ["Ga", 0.5, 0.5, 0.2251], ["Ga", 0.6667, 0.8333, 0.2251], ["Ga", 0.5, 0.0, 0.2251], ["Ga", 0.6667, 0.3333, 0.2251], ["Ga", 0.8333, 0.6667, 0.2251], ["Ga", 0.8333, 0.1667, 0.2251], ["N", 0.1667, 0.6667, 0.2389], ["N", 0.3333, 1.0, 0.2389], ["N", 0.1667, 0.1667, 0.2389], ["N", 0.3333, 0.5, 0.2389], ["N", 0.5, 0.8333, 0.2389], ["N", 0.5, 0.3333, 0.2389], ["N", 0.6667, 0.6667, 0.2389], ["N", 0.8333, 1.0, 0.2389], ["N", 0.6667, 0.1667, 0.2389], ["N", 0.8333, 0.5, 0.2389], ["N", 0.0, 0.8333, 0.2389], ["N", 1.0, 0.3333, 0.2389], ["H", 0.3333, 1.0, 0.261], ["H", 0.1667, 0.1667, 0.261], ["H", 0.3333, 0.5, 0.261], ["H", 0.5, 0.8333, 0.261], ["H", 0.6667, 0.6667, 0.261], ["H", 0.6667, 0.1667, 0.261], ["H", 0.8333, 0.5, 0.261], ["H", 0.0, 0.8333, 0.261], ["H", 1.0, 0.3333, 0.261], ["O", 0.4875, 0.194, 0.7014], ["O", 0.7127, 0.4858, 0.6998], ["Ga", 0.1825, 0.1616, 0.6658], ["O", 0.5282, 0.673, 0.8596], ["Ga", 0.0317, 0.1453, 0.8277], ["Ga", 0.7474, 0.4138, 0.87], ["O", 0.6976, 0.8246, 0.8013], ["O", 0.5325, 0.0054, 0.8037], ["O", 0.0261, 0.267, 0.8549], ["O", 0.8066, 0.1383, 0.6453], ["Ga", 0.8073, 0.916, 0.7184], ["Sc", 0.152, 0.9961, 0.9364], ["O", 0.8472, 0.9942, 0.7542], ["Ga", 0.3225, 0.3493, 0.9395], ["Sc", 0.8649, 0.4887, 0.675], ["O", 0.6658, 0.5151, 0.8606], ["Ga", 0.2026, 0.6894, 0.7139], ["Sc", 0.655, 0.8523, 0.8841], ["O", 0.5327, 0.5338, 0.806], ["Ga", 0.8213, 0.5077, 0.9444], ["Sc", 0.0495, 0.5583, 0.8903], ["Sc", 0.0176, 0.8095, 0.6761], ["Sc", 0.5061, 0.6616, 0.6718], ["O", 0.877, 0.7088, 0.81], ["O", 0.6448, 0.6981, 0.912], ["Sc", 0.7094, 0.0294, 0.781], ["O", 0.2181, 0.5761, 0.8667], ["O", 0.6828, 0.834, 0.648], ["O", 0.4759, 0.8939, 0.8608], ["Ga", 0.5385, 0.0751, 0.8395], ["Ga", 0.8374, 0.0019, 0.6603], ["O", 0.9894, 0.0013, 0.9596], ["O", 0.5743, 0.1075, 0.9103], ["Sc", 0.6946, 0.6716, 0.8314], ["O", 0.3079, 0.2869, 0.6934], ["O", 0.1716, 0.8518, 0.962], ["O", 0.0478, 0.3274, 0.7573], ["Ga", 0.4778, 0.6708, 0.939], ["Sc", 0.3902, 0.9153, 0.9001], ["O", 0.9259, 0.5017, 0.8536], ["O", 0.1843, 0.8546, 0.6477], ["Ga", 0.5127, 0.2013, 0.9358], ["O", 0.1567, 0.3132, 0.9602], ["Ga", 0.6778, 0.1658, 0.668], ["O", 0.8197, 0.6643, 0.9594], ["O", 0.1734, 0.0094, 0.6925], ["O", 0.5098, 0.5307, 0.7044], ["O", 0.1158, 0.0503, 0.8522], ["O", 0.2093, 0.6933, 0.7547], ["O", 0.0377, 0.381, 0.9088], ["O", 0.7334, 0.1799, 0.7516], ["O", 0.3509, 0.6517, 0.7053], ["O", 0.7934, 0.0006, 0.9144], ["O", 0.3377, 0.1666, 0.6469], ["Sc", 0.5206, 0.3735, 0.6779], ["Sc", 0.3146, 0.1857, 0.8801], ["Ga", 0.7009, 0.6261, 0.7173], ["O", 0.0039, 0.005, 0.6481], ["Sc", 0.1751, 0.5233, 0.7775], ["O", 0.666, 0.346, 0.9589], ["Sc", 0.3033, 0.1322, 0.724], ["O", 0.9849, 0.8763, 0.9107], ["Ga", 0.1074, 0.2096, 0.7722], ["O", 0.6733, 0.3278, 0.6498], ["O", 0.8205, 0.1599, 0.9588], ["O", 0.5177, 0.5104, 0.6477], ["O", 0.5173, 0.8553, 0.757], ["O", 0.0096, 0.4748, 0.6469], ["Ga", 0.1515, 0.4559, 0.6632], ["O", 0.1967, 0.7329, 0.9106], ["O", 0.2957, 0.0312, 0.9065], ["Sc", 0.3611, 0.8906, 0.7747], ["O", 0.866, 0.7943, 0.7058], ["O", 0.022, 0.5121, 0.8046], ["O", 0.6464, 0.8274, 0.9614], ["O", 0.6989, 0.2459, 0.8491], ["Ga", 0.1763, 0.6942, 0.9488], ["O", 0.4694, 0.5083, 0.9606], ["Sc", 0.5304, 0.6715, 0.7746], ["O", 0.2416, 0.2376, 0.7471], ["Sc", 0.8161, 0.8331, 0.9371], ["O", 0.1153, 0.404, 0.7014], ["O", 0.3203, 0.6133, 0.6484], ["O", 0.3483, 0.3764, 0.8589], ["Sc", 0.1884, 0.3898, 0.8828], ["O", 0.8156, 0.3013, 0.6939], ["O", 0.8085, 0.8449, 0.8602], ["Ga", 0.3575, 0.4469, 0.8203], ["O", 0.5131, 0.0292, 0.647], ["O", 0.629, 0.8064, 0.7044], ["O", 0.4763, 0.3206, 0.9083], ["O", 0.1956, 0.8372, 0.8052], ["O", 0.1847, 0.3154, 0.8069], ["O", 0.0736, 0.7893, 0.8559], ["Sc", 0.9119, 0.3285, 0.8299], ["O", 0.9986, 0.5425, 0.9601], ["Ga", 0.011, 0.6612, 0.8211], ["Sc", 0.347, 0.9963, 0.6706], ["Sc", 0.9865, 0.2032, 0.9321], ["O", 0.0381, 0.6535, 0.6967], ["O", 0.3591, 0.5037, 0.9131], ["O", 0.8643, 0.1474, 0.8102], ["Sc", 0.9147, 0.2464, 0.7214], ["O", 0.7049, 0.6895, 0.7543], ["O", 0.3468, 0.5244, 0.7598], ["O", 0.1547, 0.3019, 0.6463], ["O", 0.8776, 0.6593, 0.649], ["Ga", 0.492, 0.8497, 0.7156], ["O", 0.8384, 0.4887, 0.9059], ["O", 0.3445, 0.6216, 0.8114], ["Sc", 0.3003, 0.4344, 0.7208], ["O", 0.9006, 0.0779, 0.6967], ["O", 0.5124, 0.0347, 0.9609], ["O", 0.5052, 0.8348, 0.917], ["Ga", 0.9788, 0.8772, 0.8715], ["O", 0.3348, 0.8758, 0.7056], ["O", 0.41, 0.0624, 0.752], ["O", 0.3433, 0.187, 0.9578], ["O", 0.3216, 0.6695, 0.9616], ["O", 0.1798, 0.2125, 0.9098], ["O", 0.6103, 0.038, 0.7015], ["Ga", 0.203, 0.9515, 0.8342], ["Sc", 0.8627, 0.8472, 0.7807], ["Ga", 0.6507, 0.0194, 0.9374], ["O", 0.3775, 0.0841, 0.8483], ["Ga", 0.5795, 0.1419, 0.7296], ["O", 0.0377, 0.0443, 0.7948], ["Sc", 0.5245, 0.5163, 0.8882], ["Ga", 0.3807, 0.7005, 0.8478]]}, "definitions": "The barrier for holes is the channel's valence edge less the insulator's, and that for electrons is the insulator's conduction edge less the channel's. By our own rule, the glass's valence edge passes over one filled level for every 20 anions, which in oxides usually puts it 0.2 to 0.7 eV under the highest, and with nitrogen can put it further. Its conduction edge passes over up to as many empty levels that are spread over fewer than ten atoms.", "run_times": ["r²SCAN and HSE06 on the channel's crystal (4 atoms): 11 s on 16 vCPUs (Intel Xeon).", "melt, quench and vibrations of the glass with PET-MAD, 6 runs (115 atoms): 1,742 to 2,979 s each on 4 vCPUs (AMD EPYC, Intel Xeon).", "r²SCAN relaxation of the glass in the DFT code, 6 runs (115 atoms): 110 to 466 s each on 16 vCPUs (AMD EPYC, Intel Xeon).", "levels of the glass in the DFT code, once with HSE06 and twice with dielectric-dependent PBE0, 6 runs (115 atoms): 327 to 579 s each on 16 vCPUs (AMD EPYC).", "melt and quench of the insulator on the channel with PET-MAD, 10 runs (297 atoms): 629 to 1,609 s each on 16 vCPUs (AMD EPYC, Intel Xeon).", "r²SCAN relaxation of the stack in the DFT code, 10 runs (387 atoms): 337 to 1,281 s each on 16 vCPUs (Intel Xeon)."]}